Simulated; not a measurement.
{"formula": "RbThReN4", "space_group": "P2_1/m", "property": "effective masses", "method": {"name": "r²SCAN without spin–orbit coupling or phonons, as the bare bands' conductivity masses, averaged over each edge's carriers at 300 K", "program": "The DFT code and BoltzTraP2 26.3.1"}, "notes": ["A carrier's mass is the harmonic mean over directions.", "The distance to the next band is the least at one k-point, among the states within 0.1 eV of the edge.", "In reality an actinide's 5f bands are much changed by spin–orbit coupling and by correlation, which are left out, so the figures for any edge that is made of them are only a rough guide.", "Coordinates of k are in the reciprocal axes of the conventional cell.", "The remaining notes are on the crystal's structure and ground state.", "The gap in r²SCAN is typically 20 to 30% too narrow, by our tests."], "caution": "Some of these results are doubtful; see the notes after them.", "structure": {"cell": {"a": 6.229, "b": 5.963, "c": 7.945, "beta": 104.99}, "sites": [["Rb", "2e", 0.2085, 0.25, 0.4244], ["Th", "2e", 0.2814, 0.25, 0.9412], ["Re", "2e", 0.754, 0.25, 0.8461], ["N", "2e", 0.9445, 0.25, 0.0559], ["N", "2e", 0.941, 0.25, 0.7068], ["N", "4f", 0.4371, 0.5137, 0.1673]], "relaxed_in": "r²SCAN", "starting_structure": "a calculated one from the Alexandria database"}, "values": {"electron_mass_mₑ": 1.4, "electron_masses_by_direction_mₑ": {"at 19° from [10−1]": 1.1, "along b": 1.1, "at 5° from [101]": 3.6}, "electron_density_of_states_mass_mₑ": 1.5, "effective_density_of_conduction_states_at_300_K_per_cm3": 4.7e+19, "conduction_bottom_at": "zone-boundary point k = (0.5, 0, 0)", "distance_to_the_next_conduction_band_eV": 0.28, "hole_mass_mₑ": 6.0, "hole_masses_by_direction_mₑ": {"at 2° from a": 3.5, "along b": 5.3, "at 2° from the normal to the ab plane": 39}, "hole_density_of_states_mass_mₑ": 15, "effective_density_of_valence_states_at_300_K_per_cm3": 1.4e+21, "valence_top_at": "near k = (0.1, 0.27, −0.17)", "distance_to_the_next_valence_band_eV": 0.0}, "ground_state": {"method": "r²SCAN", "program": "dft", "energy_above_hull_meV_per_atom": 8, "magnetic_order": "none"}, "notes_on_the_results": {"notes": ["HSE06 puts the valence top near k = (0.2, 0, 0.25), so the holes' masses may differ from these."], "on_the_method": {"known_error": "We have no test on bands as narrow as its holes', whose masses depend strongly on the functional, and whose real carriers often hop as small polarons."}}, "run_times": {"this_property": ["r²SCAN single point with band energies, 5 runs (14 atoms, 36 k-points): from 10 s (bands at 63 k-points) to 31 s (bands at 292 k-points) on 16 vCPUs (Intel Xeon), summing to 93 s.", "r²SCAN single point with band energies, 2 runs (14 atoms, 36 k-points): 7 s (bands at 1 k-point) and 20 s (bands at 43 k-points) on 4 vCPUs (Intel Xeon).", "BoltzTraP2, band interpolation and Boltzmann transport (14 atoms, 7 bands, 613 irreducible k-points): 19 s on 4 vCPUs (AMD EPYC).", "Together these used 28 vCPU-minutes."]}}